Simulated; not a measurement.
{"formula": "BiCuIrO5", "space_group": "Cc", "property": "relaxed structure and formation energy", "method": {"name": "r²SCAN", "program": "The DFT code, and the DFT code for spin–orbit coupling, in r²SCAN's locally collinear form", "known_error": "On oxides and halides in our tests, it missed measured formation enthalpies by 0.07 eV per atom and volumes by 1% on average. Its competing phases and elements may have used any of our builds. Put on one zero, their energies agreed within 0.13 meV per atom in nine of ten, but about one magnetic run in fifty ended in another state."}, "notes": ["DFT took every step of the relaxation. No distortion of lower symmetry was looked for, except any that an order of spins or orbitals brings, so the crystal may be unstable against one.", "The values with spin–orbit coupling rest on a further run, with no atom moved and the spins started along c. All the others leave it out. In our tests on four compounds of Pb, formation energies lay 0.12 eV per atom below measured enthalpies on average without the coupling, and 0.03 below with it.", "The hull is built from a list of measured and predicted phases of these elements, in the same method. Most of those were relaxed by a learned potential and then loosely by DFT, which in a few left the potential's cell as it was.", "In our tests the cohesive energies of 22 transition metals missed by 0.4 eV per atom on average, and a compound carries its elements' errors in proportion.", "Without spin–orbit coupling, which lowers free atoms of Tl, Pb, Bi and Po, the cohesive energy is too high.", "A label such as O1 counts that element's sites, in the structure's order.", "Our list of phases has no other structure of this formula, so none was compared.", "r²SCAN binds monovalent Cu in oxides too weakly against divalent Cu and the metal, by about 0.1 eV for each Cu atom in our test against measurement. So it makes Cu₂O unstable against CuO and Cu, though the real one is stable.", "Without a U, r²SCAN can turn an insulating oxide or halide with moments into a metal.", "The magnetic orders were compared without spin–orbit coupling, which is strong on Ir, and can change which is lowest.", "r²SCAN can give a metal moments that are too large, or that the real one lacks, and can choose the wrong order."], "caution": "Some of these results are doubtful; see the notes after them.", "values": {"formation_energy_eV_per_atom": -0.887, "energy_above_hull_meV_per_atom": 98, "cohesive_energy_eV_per_atom": 4.33, "band_gap_eV": 0.0, "states_at_fermi_level_per_eV_per_atom": 0.15, "unenhanced_sommerfeld_coefficient_mJ_per_K2_per_mol_of_atoms": 0.36, "density_g_per_cm3": 8.61, "volume_Å3_per_atom": 13.14, "magnetic_order": "antiferromagnetic", "kind_of_order_is_decided_in_this_method": false, "net_moment_μB_per_formula_unit": 0.0, "formation_energy_with_spin_orbit_eV_per_atom": -0.845, "band_gap_with_spin_orbit_eV": 0.0, "states_at_fermi_level_with_spin_orbit_per_eV_per_atom": 0.22, "dimensions_of_bonding": 3, "is_polar": true, "nearest_neighbours_Å": {"Cu–O": 1.88, "Ir–O": 1.88, "Bi–O": 2.28}, "neighbours": {"Bi": "7 O at 2.28 to 2.65 Å", "Cu": "4 O (1 at 1.88, 2 at 1.91 and 1 at 1.93 Å) [CuO₄, with angles of 87 to 121°]", "Ir": "6 O at 1.88 to 2.03 Å [IrO₆ octahedron, angles 79 to 103°]", "O1": "2 Ir at 1.92 and 1.98 Å (139° apart) and 1 Bi at 2.28 Å", "O2 and O5": "1 Ir at 1.88 to 1.89 Å, 1 Cu at 1.88 to 1.91 Å (Ir–O–Cu 141 to 143°) and 1 Bi at 2.40 to 2.41 Å", "O3": "1 Cu at 1.91 Å, 1 Ir at 2.03 Å (Cu–O–Ir 117°) and 2 Bi at 2.35 and 2.65 Å", "O4": "1 Cu at 1.93 Å, 1 Ir at 2.01 Å (Cu–O–Ir 121°) and 2 Bi at 2.41 and 2.57 Å"}, "shortest_distances_of_other_pairs_Å": {"Cu–Ir": 3.37, "Bi–Cu": 3.39, "Bi–Ir": 3.43, "Ir–Ir": 3.65, "Cu–Cu": 3.8, "Bi–Bi": 3.86}, "lowest_mixture_of_other_formulas": [{"formula": "Bi3Ir3O11", "space_group": "Pn-3", "share_of_atoms": 0.425, "formation_energy_eV_per_atom": -1.102, "structure_is_from": "the Materials Project"}, {"formula": "BiCu2O4", "space_group": "I4_1/a", "share_of_atoms": 0.35, "formation_energy_eV_per_atom": -0.937, "structure_is_from": "our own calculations"}, {"formula": "CuIr2O6", "space_group": "P4_2/mnm", "share_of_atoms": 0.225, "formation_energy_eV_per_atom": -0.84, "structure_is_by_analogy": true}], "energy_above_that_mixture_meV_per_atom": 98, "lower_form_from_a_second_start": {"space_group": "P-1", "cell": {"a": 5.414, "b": 5.782, "c": 7.223, "alpha": 107.41, "beta": 95.11, "gamma": 112.17}, "sites": [["Bi", "2i", 0.3331, 0.6736, 0.2134], ["Cu", "2i", 0.3431, 0.686, 0.7114], ["Ir", "1a", 0, 0, 0], ["Ir", "1b", 0, 0, 0.5], ["O", "2i", 0.0514, 0.9067, 0.2306], ["O", "2i", 0.0707, 0.684, 0.8713], ["O", "2i", 0.2347, 0.811, 0.5215], ["O", "2i", 0.3289, 0.3258, 0.5765], ["O", "2i", 0.3849, 0.2645, 0.0705]]}}, "structure": {"cell": {"a": 7.224, "b": 9.226, "c": 7.245, "beta": 119.46}, "sites": [["Bi", "4a", 0, 0.0715, 0], ["Cu", "4a", 0.0062, 0.4387, 0.9914], ["Ir", "4a", 0.2548, 0.2453, 0.7392], ["O", "4a", 0.0053, 0.1758, 0.4923], ["O", "4a", 0.0968, 0.2855, 0.876], ["O", "4a", 0.2422, 0.0368, 0.823], ["O", "4a", 0.2618, 0.4479, 0.6418], ["O", "4a", 0.445, 0.2053, 0.6372]], "relaxed_in": "r²SCAN", "before_relaxation": {"source": "a calculated one from the Alexandria database", "space_group": "C2/c", "cell": {"a": 7.065, "b": 9.298, "c": 7.392, "beta": 117.73}, "sites": [["Bi", "4e", 0, 0.32, 0.25], ["Cu", "4e", 0, 0.6858, 0.25], ["Ir", "4a", 0, 0, 0], ["O", "4e", 0, 0.0716, 0.25], ["O", "8f", 0.0949, 0.2068, 0.5817], ["O", "8f", 0.2022, 0.4625, 0.8969]]}}, "notes_on_the_results": {"notes": ["The states at the Fermi level are averaged over about 0.1 eV. Its bands overlap so little that this average may be what gives it most of them, so they and the Sommerfeld coefficient are only rough.", "A second start reached a lower form with another magnetic state, so the kind of order isn't decided.", "The crystal's relaxation began in space group C2/c with 16 atoms in the primitive cell, and didn't keep that symmetry.", "Through its 7 O, Bi shares edges with 2 Bi, 1 Cu and 4 Ir, and corners with 4 Cu. Through its 4 O, Cu shares an edge with 1 Bi, and corners with 4 Bi and 4 Ir. Through its 6 O, Ir shares edges with 4 Bi, and corners with 4 Cu and 2 Ir (Ir–O–Ir 139°).", "Started from a learned potential's guess instead, DFT relaxes the crystal into another form, with space group P-1 and 12.16 Å³ per atom, which is 41 meV per atom lower, and which the energy above the hull doesn't count. That form is ferromagnetic, with moments of up to 0.55 μB within atomic spheres.", "Neighbours in that form: Bi has 8 O at 2.24 to 2.92 Å. Cu has 4 O at 1.88 to 1.99 Å [CuO₄, with angles of 88 to 149°]. Ir1 and Ir2 have 6 O at 1.92 to 1.99 Å [IrO₆ octahedron, angles 81 to 99°]. O1 has 2 Ir at 1.93 Å (139° apart) and 1 Bi at 2.38 Å. O2 and O3 have 1 Cu at 1.88 to 1.95 Å, 1 Ir at 1.98 to 1.99 Å (Cu–O–Ir 124 to 135°) and 2 Bi (1 at 2.24 to 2.31 and 1 at 2.77 to 2.92 Å). O4 has 1 Ir at 1.92 Å, 1 Cu at 1.99 Å (Ir–O–Cu 123°) and 1 Bi at 2.27 Å. O5 has 1 Cu at 1.93 Å, 1 Ir at 1.97 Å (Cu–O–Ir 124°) and 2 Bi at 2.41 and 2.69 Å. The shortest Bi–Cu distance is 3.29 Å, Bi–Ir 3.38 Å, Cu–Ir 3.44 Å, Ir–Ir 3.61 Å, Bi–Bi 3.92 Å and Cu–Cu 3.97 Å.", "The other values and the later notes are of the crystal, and not of that form.", "The formation energy is relative to rhombohedral Bi, fcc Cu, fcc Ir and O₂ molecules.", "Any gap is under 0.05 eV, as the valence and conduction bands touch or nearly do.", "With spin–orbit coupling it has no gap, as the valence and conduction bands overlap by at least 0.10 eV. Without it there is none, as they overlap by at least 0.02 eV. The two overlaps come from different k-points, so a change in them needn't all be the coupling's.", "The spins' common axis was held where it started, and another may be lower in energy.", "With spin–orbit coupling, Ir's spin density can point many ways within each atom, and r²SCAN has no unique form for that. The run with it takes the locally collinear form, which follows the spin's direction at each point. The gap and Ir's spin can depend strongly on that choice, and on the code. The projected form, which is the DFT code's default and takes only the spin along one axis, tends to give narrower gaps, and the multicollinear form wider ones. None is known to be the most accurate. We haven't tested this form's energies or densities of states against another code."]}, "run_times": {"relaxation_and_ground_state": ["The learned potential PET-MAD, first guess at the structure, which DFT may not use (16 atoms): 13 s on 4 vCPUs (AMD EPYC).", "r²SCAN single point, 4 runs (16 atoms): from 15 s (150 k-points, light settings) to 42 s (45 k-points, spin-polarised) on 4 vCPUs (AMD EPYC), summing to 98 s.", "r²SCAN single point, 38 runs (spin-polarised): from 11 s (16 atoms, 144 k-points, light settings) to 2.1 min (32 atoms, 240 k-points) on 16 vCPUs (AMD EPYC), summing to 20 min.", "r²SCAN relaxation, 10 runs (spin-polarised): from 24 s (16 atoms, 84 k-points, 6 steps) to 4.0 min (32 atoms, 90 k-points, 13 steps) on 16 vCPUs (AMD EPYC), summing to 15 min.", "r²SCAN single point, 2 runs (32 atoms, spin-polarised, light settings): 99 s (90 k-points) and 2.0 min (72 k-points) on 16 vCPUs (AMD EPYC).", "r²SCAN single point with band energies, 3 runs (32 atoms, 240 k-points, spin-polarised): from 2.3 min (bands at 14 k-points) to 5.5 min (bands at 220 k-points) on 16 vCPUs (AMD EPYC), summing to 10 min.", "r²SCAN single point with band energies (32 atoms, 48 k-points, bands at 14 k-points, with the density of states on a finer mesh, spin-polarised): 3.3 min on 16 vCPUs (Intel Xeon).", "r²SCAN+SOC single point with band energies (32 atoms, 48 k-points, bands at 14 k-points, with a search for the band edges over many further k-points, with the density of states on a finer mesh): 41 min on 16 vCPUs (Intel Xeon).", "Together these used 25 vCPU-hours."]}}